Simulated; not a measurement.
{"formula": "Ti4GaPN2", "space_group": "P-6m2", "property": "orbital make-up of the electronic states", "method": {"name": "r²SCAN, with Löwdin's projections of the states", "program": "our DFT code", "known_error": "In our tests on 61 crystals, our DFT code and VASP agreed within 0.05 eV on a centre and 1 point on a share nine times in ten, but another choice of orbitals often changes a share by 10 to 60% of itself, and typically moves a centre by 0.1 eV, or by 0.3 for an early metal's d and 0.7 for a metal's p."}, "notes": ["Our DFT code projects the states on free atoms' orbitals, made orthogonal by Löwdin's method, and our own script averages over energy, so counts and shares are approximate.", "A shell's centre is the mean energy of the middle 80% of its filled states, over all its element's atoms, and its marks are the means around their 10% and 90% points. Its count includes its share of the bonds, so a formally empty shell has one too.", "What a shell has below the lowest energy that is counted, as in the 2s bands of N, O and F, is left out, so its count can be short.", "Energies are from the Fermi level, and states are counted down to −12 eV, or −17 for Ga 4s. A shell may have gaps between its marks, so its centre is a mean and needn't be a level. Weight in a distant band can pull a mark far out, and the centre too.", "Densities of states are of both spins, and are converged to about 5%, except beside narrow peaks and in dips. Those at the Fermi level are averaged over about 0.1 eV, so beside a steep edge they take in its tail.", "The rest of the states lies in shells that aren't named, such as most elements' outer s, or in no orbital, as between the atoms. Most metals' empty p shells aren't projected on, so their neighbours' counts and shares take in part of that weight."], "structure": {"cell": {"a": 3.077, "c": 12.246}, "sites": [["Ti", "2g", 0, 0, 0.3602], ["Ti", "2h", "1/3", "2/3", 0.1748], ["Ga", "1a", 0, 0, 0], ["P", "1d", "1/3", "2/3", 0.5], ["N", "2i", "2/3", "1/3", 0.264]], "relaxed_in": "r²SCAN", "starting_structure": "a calculated one from the Open Quantum Materials Database"}, "values": {"filled_shells": {"Ti 3d": {"electrons_per_atom": 2.7, "centre_eV": -2.88, "lower_mark_eV": -6.2, "upper_mark_eV": -0.5}, "Ga 4s": {"electrons_per_atom": 1.2, "centre_eV": -6.36, "lower_mark_eV": -9.1, "upper_mark_eV": -3.3}, "Ga 4p": {"electrons_per_atom": 2.3, "centre_eV": -2.88, "lower_mark_eV": -7.2, "upper_mark_eV": -1.3}, "P 3p": {"electrons_per_atom": 3.7, "centre_eV": -3.94, "lower_mark_eV": -6.4, "upper_mark_eV": -1.3}, "N 2p": {"electrons_per_atom": 4.1, "centre_eV": -5.56, "lower_mark_eV": -6.8, "upper_mark_eV": -4.6}}, "states_at_the_fermi_level_per_eV_per_atom": 0.32, "mean_states_per_eV_per_atom_in_ranges_from_the_fermi_level": {"−1.5 to 0 eV": 0.42, "−0.3 to 0 eV": 0.29, "0 to 0.3 eV": 0.43, "0 to 1.5 eV": 0.61}, "shares_at_the_fermi_level_percent": {"Ti 3d": 86, "Ga 4p": 6, "N 2p": 2, "P 3p": 2, "the rest": 4}, "states_at_the_fermi_level_per_eV_per_atom_of_its_element": {"Ti 3d": 0.54, "Ga 4s": 0.007, "Ga 4p": 0.15, "P 3p": 0.049, "N 2p": 0.03}}, "ground_state": {"method": "r²SCAN", "program": "our DFT code", "energy_above_hull_meV_per_atom": 51, "magnetic_order": "none"}, "notes_on_the_results": {"notes": ["Within 1.5 eV of the Fermi level the density of states, per eV and atom and averaged over about 0.1 eV, is highest (0.92) at the upper end of that range. Within 1.5 eV of the Fermi level it is lowest (0.27) at −0.25 eV."]}, "run_times": {"this_property": ["Our DFT code, r²SCAN single point with density of states (8 atoms, 507 k-points, 3,750-point k-mesh for the density of states): 1.9 min on 4 vCPUs (Intel Xeon)."]}}